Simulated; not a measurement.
{"formula": "Sr5Ta4O15", "space_group": "P-3c1", "property": "barrier to an ion's migration", "of": {"ion": "Sr", "charge": 2, "mechanism": "interstitial", "path": "the easiest"}, "method": {"name": "HSE06 in a supercell, on paths from nudged elastic bands in the learned potential PET-MAD", "program": "The DFT code, with UPET 0.3.1 and ASE 3.30 for the paths", "known_error": "In our tests on 21 barriers of charged defects in insulators, nearly all of them vacancies, HSE06 missed the measured one by 0.16 eV on average and was too low in 17, where r²SCAN missed by 0.13 eV."}, "notes": ["The barrier is the least energy, above the lowest form of one isolated interstitial, at which the hops that were found join into an endless path. The energy to make the interstitial, its binding to other defects, and zero-point motion are left out.", "The potential's own figures and the hops' lengths come from structures that the learned potential PET-MAD relaxed and DFT didn't. The potential was trained on r²SCAN, and has no notion of charge.", "HSE06 samples the supercell's whole zone with one special k-point.", "The limiting hop is that of DFT's path, and needn't be the one that sets the potential's own barrier.", "Within one search, any second potential only recalculates the energies, with no atom moved, and its figures aren't given here.", "An element's sites are numbered in the order in which the structure lists them.", "Fixed settings of the search for hops, unless a run says otherwise: BFGS relaxes the defect's forms to 0.015 eV/Å or for 150 steps, whichever comes first. Each hop is first relaxed halfway along, in up to 5 of the roomiest ways past the atoms in between. Only hops that may bear on a barrier, and a few more, get a band, by one of those ways. Another way gets one only if its middle lies below that band's top, so a lower way can be missed. A band starts with 5 to 9 images between its ends, and has springs of 1 eV/Å² and the improved tangent. FIRE moves it to 0.3 eV/Å or for 25 steps, and then, with its top image climbing and looser limits for the others, to 0.04 eV/Å or for 80 steps. A band that passes a resting place is split there. A top image that hasn't settled is then moved on its own, by BFGS. A hop is given up if its ends relax to other places, if over 0.12 eV/Å is left on its top image, or if an atom jumps over 2.2 Å between images. In a larger cell BFGS relaxes each form and saddle to 0.01 eV/Å or for 110 steps, with a saddle kept from moving along its unstable mode, or along its band if none is found. It counts as lost there if its fastest atom's distance to one of its 4 nearest neighbours changes by over 0.3 Å. Any band still running 120 minutes into the search is stopped, and so is any relaxation at 180 minutes.", "Fixed settings of the denser bands in PET-MAD: up to 12 hops that still have no saddle, and may decide the easiest path or the barrier that was asked for, get such bands from two starts, and keep the lower. Those have 7 to 35 images between their ends, whatever number the run has set, and springs of 5 eV/Å². FIRE moves them whole for up to 250 steps, and only then do their top images climb, by BFGS. They are given up 220 minutes into the search, and in this potential the search's other two limits on time are 180 minutes longer than usual.", "Fixed settings of DFT's correction of a hop: it takes up to 10 quasi-Newton steps, which start from the potential's force constants and move no atom over 0.2 Å. They end once the next is predicted to change the energy by under 0.02 eV, or 0.06 after the last that is allowed, and that change is added. A saddle whose first forces reach 0.15 eV/Å (rms) is also tested by a step off it, if any step is left. HSE06 takes its own such steps after the semilocal functional's, from that one's geometry and force constants wherever it has settled the cell.", "The values leave out spin–orbit coupling.", "The remaining notes are on the crystal's structure and ground state.", "In a wide-gap oxide of Ti, V, Nb, Ta, Mo or W, the gap in r²SCAN is typically 0 to 15% below the measured edge of absorption, by our tests."], "caution": "Some of these results are doubtful; see the notes after them.", "structure": {"cell": {"a": 5.661, "c": 23.057}, "sites": [["Sr", "2a", 0, 0, 0.25], ["Sr", "4d", "1/3", "2/3", 0.0281], ["Sr", "4d", "1/3", "2/3", 0.3601], ["Ta", "4c", 0, 0, 0.0921], ["Ta", "4d", "1/3", "2/3", 0.1978], ["O", "6f", 0.4594, 0, 0.25], ["O", "12g", 0.1012, 0.3317, 0.4439], ["O", "12g", 0.1209, 0.3304, 0.6546]], "relaxed_in": "r²SCAN", "starting_structure": "a calculated one from the Materials Project"}, "values": {"barrier_eV": 0.34, "path_crosses_the_crystal": "in the ab plane", "hops_calculated_in_DFT": [{"between": "form A and form D", "length_Å": 0.91, "saddle_above_the_lowest_form_eV": 0.28}, {"between": "form B and form D", "length_Å": 1.25, "saddle_above_the_lowest_form_eV": 0.32}, {"between": "form B and form C", "length_Å": 1.09, "saddle_above_the_lowest_form_eV": 0.33}, {"between": "form A and form C", "atoms_move_in_step": false, "atoms_move_by_Å": [1.09, 0.79], "saddle_above_the_lowest_form_eV": 0.34}, {"between": "form A and form B", "length_Å": 1.1, "saddle_above_the_lowest_form_eV": 0.39}], "energy_above_the_lowest_form_eV": {"form A": 0.0, "form B": 0.23, "form D": 0.24, "form C": 0.33}, "by_the_learned_potential_alone": {"barrier_without_size_correction_eV": null, "energies_along_the_limiting_hop_without_size_correction_eV": [0.0, 0.02, 0.04, 0.07, 0.23, 0.42, 0.43]}}, "ground_state": {"method": "r²SCAN", "program": "dft", "energy_above_hull_meV_per_atom": 0, "magnetic_order": "none"}, "notes_on_the_results": {"notes": ["The supercell has 144 atoms and repeats every 9.8 Å, with the crystal's lattice held. The interstitial is made by adding Sr²⁺, against a uniform background charge, so no polaron goes with it. The lattice is r²SCAN's, and HSE06's own could give another barrier. The potential has no notion of charge, so its own energies may be those of another charge.", "As the potential relaxes it in this supercell, without DFT, the interstitial can rest in several forms. Form A is a pair of Sr atoms 2.88 Å apart, in place of one on a site of Sr2. Form B, which is 0.40 eV higher, is a pair of Sr atoms 2.68 Å apart, in place of one on a site of Sr2. Form C, which is 0.43 eV higher, is spread out, with 3 Sr atoms off their sites in place of 2, whose sites span 3.52 Å. Form D, which is 0.49 eV higher, is a pair of Sr atoms 2.78 Å apart, in place of one on a site of Sr2 (1 atom of O has moved 1.0 Å).", "The barrier isn't corrected for the strain between the defect and its periodic copies, which is often worth 0.1 eV. The potential's correction, from a cell of 288 atoms (9.8 Å), wasn't applied, since the potential misses HSE06's energy for a form or saddle here by over 0.2 eV. The potential's own barrier is about the same in both cells, at 0.54 and 0.58 eV.", "In the potential the limiting hop only rises, with no saddle, so its top is the interstitial at its upper end.", "For comparison, r²SCAN by the DFT code puts the limiting saddle 0.44 eV above the same form of the interstitial, in the same supercell, where HSE06 has 0.34.", "On the interstitial as r²SCAN had relaxed it, HSE06 found forces of 0.14 eV/Å (rms), and took 1 step, which moved atoms by up to 0.06 Å. On the saddle as r²SCAN had relaxed it, HSE06 found forces of 0.14 eV/Å (rms), and took 1 step, which moved atoms by up to 0.08 Å.", "The potential's own barrier has no value, since the interstitial's forms shift against each other by 0.21 eV between supercells of 144 and 288 atoms. Taken as they stand, its energies give 0.54 eV in this supercell.", "The search follows a limited number of forms and hops, and can miss a lower path. Of 9 candidate hops, 7 were followed to a saddle, and 2 of those proved to be several hops in a row.", "The remaining notes are on the crystal's structure and ground state.", "Learned potentials relaxed some other structures of this formula and put them higher, and DFT didn't calculate them, so one may still be lower."]}, "run_times": {"this_property": ["HSE06 single point (48 atoms, 4 k-points): 14 s on 16 vCPUs (AMD EPYC).", "HSE06 single point, 18 runs (145 atoms, 1 k-point, charged cell): 74 s to 2.8 min each on 32 vCPUs, summing to 32 min.", "r²SCAN single point (48 atoms, 4 k-points): 15 s on 4 vCPUs (Intel Xeon).", "r²SCAN single point, 18 runs (145 atoms, 1 k-point, charged cell): 14 to 33 s each on 16 vCPUs (AMD EPYC), summing to 7.1 min.", "The learned potential PET-MAD, relaxations and nudged elastic bands for an interstitial's hops, then single points of the smaller cell in PET-OMat (145 atoms, at least 7 paths, minima and saddles relaxed again with 289 atoms): 26 min on 16 vCPUs (AMD EPYC).", "The learned potential PET-MAD, finite-difference Hessian to precondition DFT's steps, 9 runs (145 atoms): 3.0 to 7.1 min each on 4 vCPUs, summing to 56 min.", "Together these used 30 vCPU-hours."]}}